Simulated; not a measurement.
{"material": "amorphous Si₇₉N₁₁B₁₀ at 2.330 g/cm³", "nominal_atomic_percent": {"B": 10.0, "N": 11.0, "Si": 79.0}, "how_its_cells_were_made": "Learned potentials (NEPs) cooled 6 melts of about 100 atoms (starting temperature 2800 to 3500 K) at 6.4 to 490 K/ps, at the stated density. Of several coolings of each, the amorphous one of lowest energy was annealed by the learned potential PET-MAD. The amorphous ones were 6 from NEP89. VASP, in r²SCAN+rVV10 without spin, then relaxed each glass's atoms at 0 K. Springs hindered gas molecules from forming while it was hot. The density is an input. So fast a quench leaves far more dangling bonds than a real film has, and the composition may really crystallise or unmix.", "cell": "Number 5 of 6. One cell's values scatter about the glass's.", "atoms_in_the_cell": {"B": 10, "N": 10, "Si": 77}, "structure": {"method": "A learned potential's quench, last relaxed in r²SCAN+rVV10 by our DFT code.", "cubic_cell_side_angstrom": 11.977, "positions_angstrom": {"B": [[7.81, 7.03, 1.72], [10.17, 5.85, 0.11], [5.01, 6.35, 11.33], [2.71, 11.03, 3.61], [9.02, 5.75, 10.78], [3.14, 3.29, 7.02], [3.5, 2.7, 8.54], [1.78, 10.77, 4.9], [8.77, 6.56, 3.1], [7.95, 7.04, 10.45]], "N": [[0.93, 10.4, 8.61], [8.06, 4.02, 0.93], [10.25, 2.55, 6.17], [10.78, 11.7, 7.11], [0.93, 10.43, 5.81], [1.38, 0.85, 7.25], [8.73, 1.39, 0.7], [6.91, 2.06, 2.79], [5.87, 5.23, 11.77], [5.95, 2.45, 0.29]], "Si": [[8.96, 4.19, 9.45], [0.49, 11.32, 7.17], [1.39, 4.95, 1.35], [5.91, 9.55, 5.45], [11.55, 8.71, 3.17], [3.12, 5.99, 2.45], [7.82, 10.39, 10.95], [11.0, 7.55, 5.39], [5.75, 5.2, 4.79], [0.31, 5.58, 5.28], [3.75, 10.08, 10.9], [6.91, 3.8, 8.33], [5.74, 0.81, 5.23], [11.6, 2.26, 10.78], [9.68, 1.91, 9.54], [4.49, 8.84, 9.05], [8.31, 11.07, 3.07], [4.32, 7.33, 0.93], [0.77, 8.68, 8.89], [4.73, 4.38, 2.85], [1.98, 9.28, 2.82], [1.42, 7.69, 10.95], [5.94, 7.16, 9.74], [6.16, 8.1, 2.22], [5.8, 10.17, 7.7], [5.74, 11.05, 11.8], [10.42, 2.02, 0.93], [3.06, 7.59, 4.1], [7.49, 4.22, 6.08], [1.11, 2.27, 4.0], [5.07, 0.38, 7.44], [7.81, 1.17, 4.03], [5.38, 2.34, 3.57], [1.05, 0.49, 11.22], [0.41, 4.34, 10.01], [2.1, 0.67, 2.59], [4.06, 4.95, 6.4], [2.09, 11.22, 9.65], [2.68, 7.56, 8.12], [5.08, 3.92, 0.62], [11.65, 0.82, 2.67], [8.74, 7.53, 4.87], [4.74, 11.02, 3.93], [5.13, 1.25, 11.33], [2.67, 3.96, 9.83], [2.9, 1.23, 0.43], [9.09, 2.98, 4.92], [9.77, 4.26, 1.25], [9.11, 0.35, 11.31], [5.4, 7.55, 4.38], [7.5, 5.53, 0.32], [2.37, 6.51, 6.05], [1.46, 2.36, 6.35], [2.64, 8.86, 0.57], [2.86, 0.85, 8.21], [9.83, 4.72, 3.47], [0.11, 5.91, 11.66], [8.34, 8.28, 0.02], [9.98, 7.36, 1.53], [9.9, 1.24, 7.29], [7.42, 2.44, 1.16], [6.18, 10.48, 2.11], [2.83, 3.52, 0.14], [8.71, 7.62, 8.59], [3.23, 6.23, 10.02], [7.74, 6.49, 6.74], [9.12, 11.09, 6.9], [0.26, 4.36, 3.31], [10.92, 5.07, 8.36], [11.54, 3.72, 6.58], [5.72, 5.78, 7.88], [10.98, 7.47, 7.87], [5.35, 2.1, 9.03], [8.23, 9.84, 5.06], [11.18, 11.56, 0.35], [7.97, 9.9, 8.61], [10.56, 10.74, 2.5]]}}, "density": {"method": "It's an input.", "g_per_cm3": 2.33}, "pressure": {"method": "The static pressure at that density, in r²SCAN+rVV10 by our DFT code.", "known_error": "It was within 1.5 GPa of VASP's in 19 films. It depends on the quench, and isn't a prediction of a deposited film's stress.", "gpa": -0.3}, "thermal_conductivity": {"method": "Calculated by the harmonic theory of Allen and Feldman, in r²SCAN+rVV10 without spin, by our plane-wave PAW DFT code. That relaxed the cell's atoms again at its volume, to 0.003 eV/Å, and found its force constants by perturbation theory, at 500 eV and the k-point (¼, ¼, ¼). They were interpolated to 4×4×4 wavevectors. The long-ranged forces of the Born charges are left out in this cell, where the filled and empty levels at that k-point, which may be a defect's, lie within 0.5 eV, and the levels there are smeared by 0.05 eV. A mode's diffusivity sums its couplings to the others by the heat flux, and we gave that sum's delta function a Gaussian's standard deviation of 1.2 meV, which is four spacings of the lower half of the modes. The modes have Bose–Einstein statistics, and the structure is frozen at every temperature. Anharmonicity, the long free paths of sound waves, any electrons' heat and a film's interfaces are left out.", "known_error": "It failed its check, and can read far too low. For 17 films of silicon nitride, silicon and carbon at room temperature, it gave a median 0.7 of the measured value, and 0.4 to 1.0 for eight in ten. It told them apart no better than one constant does. Hydrogenated silicon came out at a third of the measured value, and a bulk diamond-like carbon at under a tenth. Three carbon films read 0.8 to 1.5 at room temperature, and 0.4 to 0.9 at 100 K.", "cautions": ["Some of these results are doubtful; see the notes after them."], "at_300_k_w_per_m_k": 0.762, "along_x_y_and_z_at_300_k_w_per_m_k": [0.727, 0.774, 0.785], "by_temperature_w_per_m_k": {"100 K": 0.444, "150 K": 0.593, "200 K": 0.679, "250 K": 0.73, "300 K": 0.762, "400 K": 0.798, "500 K": 0.816, "600 K": 0.826}, "notes_on_the_results": {"cautions": ["In this cell, halving or doubling the Gaussian changes the value at 300 K by 11%.", "In this cell, halving or doubling the Gaussian changes the value at 100 K by 18%."]}}, "run_times": ["r²SCAN+rVV10 relaxation, perturbation theory and Allen–Feldman sums in our DFT code (97 atoms): 542 s on 16 vCPUs (AMD EPYC)."]}